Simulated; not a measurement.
{"formula": "AgAu5Sn", "space_group": "C2/c", "property": "Bader charges", "method": {"name": "r²SCAN, with Bader's analysis of the density", "program": "our DFT code", "known_error": "In our tests on over 100 crystals, our DFT code's and VASP's mean charges of an element differed by 0.01 e in the median, and by about 0.3 e at most, in perchlorates, where our DFT code's match a calculation with all the electrons."}, "notes": ["Sites are numbered by element in the order of the structure's list, and are given only where an element's atoms differ by 0.05 e or more.", "A Bader charge is not an oxidation state: in a salt it's usually smaller, and in an alloy it also counts how the atoms share the space.", "Our own script averages the atoms' charges, and gives any maximum of the density on a bond between two like atoms of a non-metal or metalloid to those atoms.", "Electrons between the atoms, as in an electride, count as an atom's unless the density has a maximum there.", "The values leave out spin–orbit coupling."], "caution": "The crystal's structure or ground state is in some doubt; see the notes after the results.", "structure": {"cell": {"a": 6.423, "b": 8.017, "c": 10.586, "beta": 103.96}, "sites": [["Ag", "4e", 0, 0.179, 0.25], ["Au", "4e", 0, 0.8048, 0.25], ["Au", "8f", 0.1154, 0.5053, 0.6534], ["Au", "8f", 0.1826, 0.1022, 0.5444], ["Sn", "4c", 0.25, 0.25, 0]], "relaxed_in": "r²SCAN", "starting_structure": "a calculated one from the Alexandria database"}, "values": {"mean_charges_e": {"Ag": 0.29, "Au": -0.24, "Sn": 0.89}, "charges_of_unlike_sites_e": {"Au1": -0.29, "Au2": -0.21, "Au3": -0.23}, "mean_basin_volumes_Å3": {"Ag": 17.2, "Au": 19.5, "Sn": 17.4}}, "ground_state": {"method": "r²SCAN", "program": "our DFT code", "energy_above_hull_meV_per_atom": 67, "magnetic_order": "none"}, "notes_on_the_results": {"notes": ["The remaining notes are on the crystal's structure and ground state.", "The crystal's relaxation moved far from the starting structure."]}, "run_times": {"this_property": ["Our DFT code, r²SCAN single point with Bader charges (14 atoms, 336 k-points): 34 s on 16 vCPUs (Intel Xeon)."]}}